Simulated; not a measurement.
{"formula": "K2AgAuH6", "space_group": "I4/mmm", "property": "band gap", "method": {"name": "HSE06, without phonons or spin–orbit coupling, but for the values that name the coupling", "program": "dft", "known_error": "In our tests on 80 compounds of Cu or Ag, HSE06 missed the measured gap by 0.35 eV on average, and was usually too narrow."}, "notes": ["HSE06's band edges were sought on its k-mesh, at points where the ground state's bands lie at or near their edges, and where its own levels pointed to a narrower gap. So a place that symmetry doesn't fix is usually taken from those bands, and is only rough.", "The change that spin–orbit coupling makes to the gap is from HSE06 made self-consistent with it.", "Coordinates of k are in the reciprocal axes of the conventional cell."], "structure": {"cell": {"a": 5.699, "c": 8.814}, "sites": [["K", "4d", 0, 0.5, 0.25], ["Ag", "2a", 0, 0, 0], ["Au", "2b", 0, 0, 0.5], ["H", "4e", 0, 0, 0.1944], ["H", "8h", 0.2945, 0.2945, 0]], "relaxed_in": "r²SCAN", "starting_structure": "a calculated one, made by putting other elements into a structure from the Materials Project or the Crystallography Open Database and relaxing it with the learned potential PET-OMat"}, "values": {"band_gap_eV": 2.26, "gap_type": "indirect", "valence_top_at": "near k = (0.4, 0, 0)", "conduction_bottom_at": "near k = (0.49, 0, 0)", "least_direct_gap_eV": 2.31, "least_direct_gap_at": "near k = (0.45, 0, 0)", "band_gap_with_spin_orbit_eV": 2.3, "least_direct_gap_with_spin_orbit_eV": 2.35}, "ground_state": {"method": "r²SCAN", "program": "dft", "energy_above_hull_meV_per_atom": 17, "band_gap_eV": 1.71, "band_gap_with_spin_orbit_eV": 1.74, "magnetic_order": "none"}, "notes_on_the_results": {"notes": ["At their nearest, the two edges' k-points lie 0.10 Å⁻¹ apart."]}, "run_times": {"this_property": ["HSE06 single point with band energies, 2 runs (10 atoms): 9 s (3×3×3 k-mesh, bands at 3 k-points) and 12 s (75 k-points, bands at 5 k-points) on 16 vCPUs.", "HSE06+SOC single point with band energies (10 atoms, 3×3×3 k-mesh, bands at 3 k-points): 29 s on 16 vCPUs (AMD EPYC).", "Together these used 13 vCPU-minutes."]}}